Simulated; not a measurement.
{"material": "amorphous In₅₀Zn₃₀Si₁₃Al₇ oxide", "family": "amorphous oxide semiconductors", "design": {"base": "In", "second": "Si", "second_percent": 13, "third": "Zn", "third_percent": 30, "fourth": "Al", "fourth_percent": 7}, "nominal_atomic_percent": {"Al": 2.9, "In": 20.7, "O": 58.59, "Si": 5.38, "Zn": 12.42}, "method": "One cell of this glass, which learned potentials quenched from the melt and DFT then relaxed. One cell's values scatter about the glass's. Springs kept the hot anions from pairing. So fast a quench leaves more disorder than a real glass has, and the composition may really crystallise or unmix. VASP then calculated the cells in r²SCAN+rVV10 at one k-point, without spin. A cell counts as relaxed if no force is over 0.15 eV/Å. A learned potential proposes how the ions follow a strain or a field, and directions in which it slides are pinned. That can leave one cell's modulus a fifth too high. The moduli are Voigt's averages, an upper bound. Neighbours are counted within 1.32 times the cation's usual distance to its three nearest anions, and their means are over the cations. The mean bond length averages each kind of bond's median. The formation energy is from the elements' crystals and molecules, whose runs had their own cutoff and k-meshes, with no correction. The electrons' responses are plain r²SCAN's. ε∞ is from our DFT code, by perturbation theory on a 3×3×3 mesh, with the cells as VASP had relaxed them. The ions' part of κ is VASP's, with Born charges from a finite field at one k-point. The spectrum is VASP's, of independent electrons on a 3×3×3 mesh, with the empty bands raised by HSE06's shift. Tauc's line is fitted where α is 30,000 to 200,000 per cm, and no gap is given where it ends well below the cells' lowest transitions. The index is at 633 nm, from our DFT code's ε∞, with that spectrum's dispersion.", "check_against_measurements": {"summary": "Against measurements on dense films and bulk glasses of oxides and oxynitrides, this method's mean error, and its root-mean-square error in a change, were: density 1% low and 5% (45 cases); Young's modulus 18% low and 21% (29 cases); index 1% high and 3% (34 cases); dielectric constant κ 3% low and 37% (76 cases); Tauc gap 13% low and 23% (31 cases, and 1 with no value). Over amorphous materials of all sorts, they were 1% high and 2% for 50 bond lengths, and 1% high and 13% for 53 coordination numbers. No formation energy or thermal conductivity was compared. Those cases had ε∞ from VASP's finite field at one k-point, so the index and κ with our DFT code's ε∞ haven't been compared with measurements.", "properties": {"density": {"bar": "met", "least_change_taken_as_resolved": "12%"}, "Young's modulus": {"bar": "missed, with an error in a change of 21% (23% among films), against a bar of 11% and 64% for predicting no change", "least_change_taken_as_resolved": "26%"}, "refractive index": {"bar": "missed, with an error in a change of 4.1% among films, against a bar of 3.5% and 19% for predicting no change", "least_change_taken_as_resolved": "7%"}, "dielectric constant κ": {"bar": "missed, with an error in a change of 37% (45% among films), against a bar of 15% and 90% for predicting no change", "least_change_taken_as_resolved": "57%"}, "mean bond length": {"bar": "missed, with an error in a change of 2.7% among films, against a bar of 2% and 22% for predicting no change", "least_change_taken_as_resolved": "4%"}, "mean coordination number": {"bar": "missed, with an error in a change of 13% (15% among films), against a bar of 10% and 69% for predicting no change", "least_change_taken_as_resolved": "17%"}}}, "atoms_in_the_cell": {"Al": 3, "In": 21, "O": 60, "Si": 6, "Zn": 12}, "density_g_per_cm3": 5.604, "youngs_modulus_gpa": 78.604, "mean_coordination": 4.81, "mean_bond_length_angstrom": 2.025, "formation_energy_ev_per_atom": -2.034, "static_dielectric_constant": 13.797, "refractive_index": 1.996, "bulk_modulus_gpa": 95.679, "shear_modulus_gpa": 28.833, "electronic_dielectric_constant": 3.82, "hse06_gap_between_levels_at_gamma_ev": 2.591, "failures": [], "structure_from_the_learned_potential": {"cubic_cell_side_angstrom": 10.958, "positions_angstrom": {"Al": [[6.995, 1.738, 9.048], [10.669, 10.389, 8.558], [0.768, 4.134, 10.395]], "In": [[5.383, 0.565, 6.705], [9.603, 8.777, 3.611], [4.168, 3.353, 7.823], [6.4, 4.367, 5.401], [8.864, 3.65, 0.101], [9.218, 7.497, 6.764], [2.622, 2.835, 5.106], [2.952, 8.662, 8.644], [1.602, 7.745, 4.344], [4.858, 2.451, 2.897], [7.842, 9.649, 9.104], [4.498, 0.045, 10.742], [1.409, 7.733, 0.958], [10.219, 5.4, 2.615], [4.728, 8.063, 1.26], [2.614, 10.48, 2.858], [10.454, 0.007, 1.052], [2.223, 10.892, 6.541], [8.645, 2.334, 3.179], [6.505, 10.298, 3.098], [3.117, 5.426, 2.725]], "O": [[3.178, 1.361, 3.506], [6.869, 2.838, 10.617], [1.506, 0.526, 1.292], [3.208, 6.461, 0.794], [7.357, 8.664, 10.85], [10.685, 3.065, 9.491], [0.332, 10.325, 3.635], [7.324, 0.237, 7.733], [6.002, 8.19, 3.198], [2.64, 9.53, 4.939], [4.927, 4.392, 2.138], [4.865, 10.215, 1.753], [9.299, 0.63, 4.814], [6.551, 0.324, 10.148], [5.658, 10.524, 4.954], [1.066, 6.464, 2.628], [6.794, 5.915, 4.125], [1.232, 7.843, 9.84], [5.784, 2.198, 7.908], [4.322, 1.953, 0.87], [7.971, 8.226, 5.039], [7.419, 7.686, 8.213], [10.218, 6.607, 8.376], [9.78, 10.379, 10.06], [0.997, 1.254, 5.426], [4.1, 9.864, 7.316], [5.53, 7.516, 5.773], [3.135, 6.405, 4.64], [2.711, 4.205, 6.732], [10.643, 4.686, 0.669], [9.102, 1.666, 1.039], [2.096, 3.749, 3.307], [4.026, 6.774, 8.381], [9.512, 9.484, 7.531], [6.743, 1.475, 2.682], [10.669, 8.862, 1.422], [8.213, 3.275, 5.077], [3.483, 1.562, 6.6], [6.051, 6.387, 0.685], [10.315, 1.016, 7.803], [3.935, 9.061, 10.435], [2.032, 3.242, 0.274], [4.181, 3.982, 9.957], [5.889, 4.87, 7.351], [1.482, 5.35, 9.351], [2.759, 8.508, 2.383], [10.378, 4.773, 4.552], [7.976, 5.175, 9.953], [8.364, 4.199, 2.155], [8.39, 2.718, 8.443], [8.859, 7.01, 2.378], [10.651, 7.845, 5.108], [3.408, 1.501, 9.53], [10.302, 3.456, 6.823], [1.394, 10.12, 8.239], [4.922, 3.106, 4.886], [1.655, 7.256, 7.377], [10.738, 1.953, 3.189], [8.455, 10.032, 2.376], [8.517, 5.387, 6.476]], "Si": [[9.424, 4.251, 5.695], [0.805, 6.729, 8.682], [3.434, 2.65, 10.66], [10.859, 0.777, 4.324], [9.988, 2.554, 8.128], [6.601, 7.476, 4.549]], "Zn": [[8.815, 8.439, 1.008], [2.992, 6.072, 6.567], [5.771, 4.397, 0.321], [4.431, 9.044, 5.484], [7.325, 6.899, 10.145], [7.189, 5.849, 2.206], [5.784, 6.887, 7.618], [7.703, 4.687, 8.171], [7.207, 1.205, 0.789], [1.59, 2.279, 2.172], [3.418, 5.838, 9.95], [8.819, 0.138, 6.543]]}}, "structure_relaxed_by_dft": {"cubic_cell_side_angstrom": 10.929, "positions_angstrom": {"Al": [[6.973, 1.735, 9.01], [10.64, 10.36, 8.545], [0.773, 4.143, 10.363]], "In": [[5.378, 0.555, 6.677], [9.588, 8.747, 3.6], [4.113, 3.286, 7.831], [6.355, 4.349, 5.408], [8.848, 3.634, 0.1], [9.174, 7.473, 6.756], [2.609, 2.83, 5.085], [2.941, 8.64, 8.617], [1.587, 7.678, 4.42], [4.841, 2.428, 2.882], [7.813, 9.629, 9.083], [4.478, 0.046, 10.703], [1.422, 7.71, 0.965], [10.21, 5.395, 2.609], [4.735, 8.055, 1.249], [2.577, 10.444, 2.857], [10.418, 0.012, 1.053], [2.206, 10.861, 6.522], [8.614, 2.339, 3.173], [6.514, 10.267, 3.094], [3.126, 5.417, 2.724]], "O": [[3.155, 1.349, 3.5], [6.848, 2.817, 10.581], [1.502, 0.523, 1.264], [3.193, 6.433, 0.797], [7.341, 8.646, 10.829], [10.665, 3.059, 9.476], [0.332, 10.301, 3.623], [7.311, 0.238, 7.707], [5.991, 8.161, 3.179], [2.609, 9.484, 4.932], [4.904, 4.363, 2.12], [4.912, 10.2, 1.717], [9.26, 0.63, 4.788], [6.522, 0.319, 10.1], [5.645, 10.481, 4.933], [1.068, 6.478, 2.666], [6.777, 5.883, 4.117], [1.235, 7.809, 9.81], [5.787, 2.209, 7.848], [4.295, 1.931, 0.864], [7.948, 8.209, 5.022], [7.395, 7.676, 8.193], [10.176, 6.577, 8.361], [9.736, 10.361, 10.041], [0.985, 1.257, 5.417], [4.095, 9.833, 7.295], [5.513, 7.483, 5.757], [3.157, 6.372, 4.648], [2.67, 4.166, 6.731], [10.627, 4.715, 0.659], [9.077, 1.672, 1.034], [2.075, 3.756, 3.29], [4.002, 6.766, 8.346], [9.491, 9.453, 7.517], [6.728, 1.471, 2.679], [10.666, 8.845, 1.416], [8.181, 3.27, 5.068], [3.475, 1.542, 6.571], [6.03, 6.38, 0.689], [10.303, 1.012, 7.78], [3.936, 9.033, 10.395], [2.029, 3.253, 0.281], [4.19, 3.99, 9.941], [5.832, 4.857, 7.349], [1.491, 5.327, 9.295], [2.807, 8.493, 2.355], [10.34, 4.789, 4.55], [7.949, 5.154, 9.941], [8.354, 4.202, 2.145], [8.374, 2.709, 8.427], [8.854, 7.009, 2.379], [10.607, 7.842, 5.133], [3.403, 1.547, 9.469], [10.278, 3.463, 6.808], [1.397, 10.096, 8.235], [4.886, 3.093, 4.864], [1.639, 7.236, 7.326], [10.711, 1.961, 3.173], [8.462, 10.026, 2.362], [8.47, 5.379, 6.476]], "Si": [[9.386, 4.252, 5.688], [0.799, 6.705, 8.643], [3.431, 2.669, 10.637], [10.825, 0.783, 4.31], [9.972, 2.549, 8.106], [6.583, 7.448, 4.533]], "Zn": [[8.824, 8.421, 0.982], [3.017, 6.025, 6.578], [5.785, 4.388, 0.327], [4.407, 9.001, 5.461], [7.317, 6.883, 10.12], [7.188, 5.856, 2.197], [5.766, 6.869, 7.604], [7.641, 4.657, 8.159], [7.186, 1.178, 0.785], [1.581, 2.282, 2.154], [3.427, 5.832, 9.926], [8.795, 0.121, 6.512]]}}, "run_times": ["r²SCAN response to a field in our DFT code, 4 runs (101 to 102 atoms): 26 to 31 s each on one H100."]}